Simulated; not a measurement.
{"formula": "Pb2MgBr6", "space_group": "C2/m", "property": "effective masses", "method": {"name": "r²SCAN+rVV10 without spin–orbit coupling or phonons, as the bare bands' conductivity masses, averaged over each edge's carriers at 300 K", "program": "The DFT code and BoltzTraP2 26.3.1", "known_error": "Without spin–orbit coupling, masses in compounds of Tl, Pb, Bi, Po or At can be far off, and in our tests on two lead chalcogenides were about four times the measured ones or more."}, "notes": ["A carrier's mass is the harmonic mean over directions.", "The distance to the next band is the least at one k-point, among the states within 0.1 eV of the edge.", "Spin–orbit coupling on its heavy atoms can change the masses markedly.", "Coordinates of k are in the reciprocal axes of the conventional cell.", "The remaining notes are on the crystal's structure and ground state.", "Without spin–orbit coupling, the gap in r²SCAN+rVV10 of a halide of Tl or Pb is typically about 10% too narrow.", "With spin–orbit coupling a gap in r²SCAN+rVV10 is usually too narrow, so it needn't be nearer the real one than the gap without."], "caution": "The crystal's structure or ground state is in some doubt; see the notes after the results.", "values": {"electron_mass_mₑ": 0.63, "electron_masses_by_direction_mₑ": {"along b": 0.38, "at 11° from c": 0.71, "at 11° from the normal to the bc plane": 1.4}, "electron_mass_within_layers_mₑ": 0.52, "electron_density_of_states_mass_mₑ": 0.79, "effective_density_of_conduction_states_at_300_K_per_cm3": 1.8e+19, "conduction_bottom_at": "zone-boundary point k = (1, 0, 0.5)", "distance_to_the_next_conduction_band_eV": 0.55, "hole_mass_mₑ": 0.99, "hole_masses_by_direction_mₑ": {"at 3° from a": 0.68, "along b": 0.83, "at 3° from the normal to the ab plane": 2.8}, "hole_mass_within_layers_mₑ": 0.95, "hole_density_of_states_mass_mₑ": 1.1, "effective_density_of_valence_states_at_300_K_per_cm3": 2.7e+19, "valence_top_at": "zone-boundary point k = (1, 0, 0)", "distance_to_the_next_valence_band_eV": 0.06}, "structure": {"cell": {"a": 15.21, "b": 4.074, "c": 8.636, "beta": 88.85}, "sites": [["Pb", "4i", 0.3791, 0, 0.6077], ["Mg", "2a", 0, 0, 0], ["Br", "4i", -0.0352, 0, 0.3041], ["Br", "4i", 0.2506, 0, 0.3148], ["Br", "4i", 0.385, 0, 0.9538]], "relaxed_in": "r²SCAN+rVV10", "starting_structure": "a calculated one from the Alexandria database"}, "ground_state": {"method": "r²SCAN+rVV10", "program": "dft", "energy_above_hull_meV_per_atom": 27, "magnetic_order": "none"}, "notes_on_the_results": {"notes": ["The remaining notes are on the crystal's structure and ground state.", "The crystal's relaxation moved far from the starting structure."]}, "run_times": {"this_property": ["r²SCAN+rVV10 single point with band energies, 5 runs (9 atoms, 40 k-points): from 5 s (bands at 58 k-points) to 11 s (bands at 256 k-points) on 16 vCPUs, summing to 42 s.", "BoltzTraP2, band interpolation and Boltzmann transport (9 atoms, 5 bands, 572 irreducible k-points): 6 s on 4 vCPUs (Intel Xeon).", "Together these used 12 vCPU-minutes."]}}